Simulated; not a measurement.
{"formula": "Na3CaIn3Cl8", "space_group": "R-3m", "property": "spin–orbit splittings at the band edges", "method": {"name": "r²SCAN with spin–orbit coupling", "program": "dft", "known_error": "In our tests on 11 semiconductors with no atom heavier than tellurium, r²SCAN's split-off energies were typically 5% under the measured ones (in Carrier and Wei, arXiv:cond-mat/0403409), while its gaps are usually too narrow, and its spin splittings have had only one test against measurement (Sakano et al., arXiv:1205.3005)."}, "notes": ["The bands, and so the gap, were made self-consistent with spin–orbit coupling, with no atom moved.", "The crystal has an inversion, which with time reversal keeps every level twofold, so no band's spins are split.", "Coordinates of k are in the reciprocal axes of the conventional cell.", "The remaining notes are on the crystal's structure and ground state.", "The gap of a halide in r²SCAN+rVV10 is typically 25 to 35% too narrow, by our tests."], "values": {"r²SCAN_gap_without_the_coupling_eV": 2.61, "r²SCAN_gap_with_the_coupling_eV": 2.59, "valence_top_at": "zone-boundary point k = (0, 0, 1.5)", "conduction_bottom_at": "Γ", "valence_spin_splitting_meV": 0, "valence_spin_splitting_coefficient_α_eV_Å": 0, "conduction_spin_splitting_meV": 0, "conduction_spin_splitting_coefficient_α_eV_Å": 0}, "structure": {"cell": {"a": 8.026, "c": 22.272}, "sites": [["Na", "9d", 0.5, 0, 0.5], ["Ca", "3b", 0, 0, 0.5], ["In", "9e", 0.5, 0, 0], ["Cl", "6c", 0, 0, 0.2359], ["Cl", "18h", 0.1623, 0.8377, 0.5688]], "relaxed_in": "r²SCAN+rVV10", "starting_structure": "a calculated one from the Alexandria database"}, "ground_state": {"method": "r²SCAN+rVV10", "program": "dft", "energy_above_hull_meV_per_atom": 51, "magnetic_order": "none"}, "notes_on_the_results": {"notes": ["Without the coupling, the valence edge at the zone-boundary point k = (0, 0, 1.5) has three levels within 129 meV. With it, the second pair of levels there lies 128 meV lower than the first, and the third 129 meV lower. The closest fit to one threefold level has a split-off energy of 1.7 meV. That doesn't count as a value, since unrelated levels can fit so small an energy by chance.", "Without the coupling, the conduction edge isn't a threefold level that lies clear of the other bands, so it gets no split-off energy."]}, "run_times": {"this_property": ["r²SCAN single point, 2 runs (15 atoms): 12 s (25 k-points) and 20 s (100 k-points) on 4 vCPUs (Intel Xeon).", "r²SCAN single point with band energies (15 atoms, 25 k-points, bands at 35 k-points): 11 s on 16 vCPUs (Intel Xeon).", "r²SCAN single point with band energies (15 atoms, 25 k-points, bands at 13 k-points): 13 s on 4 vCPUs (Intel Xeon).", "r²SCAN+SOC single point with band energies (15 atoms, 25 k-points, with a search for the band edges over many further k-points): 17 s on 16 vCPUs (Intel Xeon).", "Together these used 10 vCPU-minutes."]}}